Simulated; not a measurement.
{"formula": "Ba2CrUO6", "space_group": "Fm-3m", "property": "magnetic ordering temperature, exchange couplings and magnons", "method": {"name": "r²SCAN+U (U = 1 eV on Cr and 1 eV on uranium) fit to collinear orders' energies, with a classical Monte Carlo", "program": "The DFT code and UppASD 6.0.2", "known_error": "On oxides and fluorides with a U it was mostly too low, and came within a quarter of the measured ordering temperature for 7 of 9 in our first test but only 1 of 11 in a second, where it gave 0.1 to 2 times the measured one, and it was far too high for a ferromagnetic iodide."}, "notes": ["These values belong to the calculated collinear order, which may well not be the real one, and another order would have others.", "The couplings are from the energies of collinear orders, with the relaxed crystal held. 11 runs were made, in cells of up to 20 atoms. The k-meshes have 32 to 64 points.", "The Curie–Weiss temperature is much rougher than an ordering temperature, and can have the wrong sign where couplings compete.", "With a U the couplings and magnons may still be too strong. Classical spins order too low, which can hide that in the temperature.", "The remaining notes are on the crystal's structure and ground state.", "The ground state's moments on uranium are the spins alone, without the orbital moments that spin–orbit coupling brings. The real moments on uranium, and their order, may be quite different, or they may vanish.", "In our tests on oxides, the gap in r²SCAN with a U missed measured ones by 0.5 eV on average, and was about as often too wide as too narrow.", "With spin–orbit coupling a gap in r²SCAN+U is usually too narrow, so it needn't be nearer the real one than the gap without.", "r²SCAN+U can choose the wrong magnetic order, or give one to a crystal that really has none."], "caution": "Some of these results are doubtful; see the notes after them.", "values": {"neel_temperature_K": null}, "structure": {"cell": {"a": 8.325}, "sites": [["Ba", "8c", 0.25, 0.25, 0.25], ["Cr", "4a", 0, 0, 0], ["U", "4b", 0.5, 0.5, 0.5], ["O", "24e", 0.2421, 0, 0]], "relaxed_in": "r²SCAN+U (U = 1 eV on Cr and 1 eV on uranium)", "starting_structure": "a calculated one from the Materials Project"}, "ground_state": {"method": "r²SCAN+U", "program": "dft", "energy_above_hull_meV_per_atom": 0, "magnetic_order": "antiferromagnetic"}, "notes_on_the_results": {"notes": ["Because of the f moments of U, none of the figures below is given as a value.", "They are fitted to E = −Σ J e·e over pairs of unit vectors, so a positive J favours parallel spins. There are 6 couplings, out to 8.3 Å, which take in those of longer bonds. The fit misses the energies by 0.01 meV per spin, where those energies span 8.1 meV per spin. The spins are Cr 3.0 and U 1.0 μB, by the orders' net moments. Spin–orbit coupling is left out, and the functional describes the f moments of U badly, so what follows may be far from the truth.", "The chief couplings in meV, each with the first atom's number of such neighbours and how their spins lie: Cr–U −1.19 (6 at 4.16 Å, 67% opposed), 0.00 (8 at 7.21 Å, parallel); Cr–Cr −0.85 (12 at 5.89 Å, 67% opposed), −0.04 (6 at 8.32 Å, parallel); U–U +0.01 (12 at 5.89 Å, 67% opposed), −0.12 (6 at 8.32 Å, parallel).", "All of one atom's couplings add up to: Cr +5.57, U +1.70 meV. In such a sum each counts as positive where it favours this order. In the model, parallel spins lie 8.1 meV per spin above this order, with the structure held.", "Cooled in UppASD, the model ends in a spiral or canted state, 0.07 meV per spin below this order. That gain is 3.9% of the cooled state's energy. In that state the Cr–U pairs at 4.16 Å that are parallel in this order have a mean cosine of +0.36, and the Cr–Cr pairs at 5.89 Å that are opposed in this order have a mean cosine of −0.76.", "In a classical Monte Carlo (UppASD) the cooled state orders at 6.5 K, against 17 K in mean field. That state isn't the collinear order that was calculated. The Curie–Weiss temperature is −53 K for these classical spins.", "With the same couplings, quantum spins that all had one S would have mean-field and Curie–Weiss temperatures (S + 1)/S times as large as these classical ones. But the model's moments differ in size, and if the real spins do too, no such factor holds.", "The remaining notes are on the crystal's structure and ground state.", "One compound that might be among its lowest competing phases, Ba₁₇U₁₁O₄₂ (from the Materials Project, space group P-1, with 70 atoms in its primitive cell), went uncalculated, so the energy above the hull may be too low.", "The lowest calculated mixture of competing phases rests on the fitted energy of Cr, with which that metal's compounds are usually off by 0.1 eV for each of its atoms, and seldom by over 0.3. Alloys and other metal-rich compounds of Cr are left out in r²SCAN+U, and one of them might lower the mixture."]}, "run_times": {"this_property": ["r²SCAN+U single point, 11 runs (spin-polarised): from 20 s (10 atoms, 4×4×4 k-mesh) to 90 s (20 atoms, 32 k-points) on 4 vCPUs (Intel Xeon), summing to 9.4 min.", "UppASD, classical Heisenberg Monte Carlo temperature scan with the model's ground state (4 spins and 64 couplings per cell, supercells of some thousands of spins): 23 s on 16 vCPUs (AMD EPYC).", "Together these used 44 vCPU-minutes."]}}